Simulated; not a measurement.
{"formula": "C12H28N6NiO6", "space_group": "P-1", "property": "electric field gradients and quadrupole couplings", "method": {"name": "r²SCAN+rVV10", "program": "our DFT code", "known_error": "In our tests on 74 crystals, none a known magnet or with a U, 83 quadrupole couplings lay typically 10% from the measured ones, but small ones can be far off, and in four salts with nearly degenerate d orbitals Fe's Mössbauer splittings were mostly 1.6 to 3 times too large."}, "notes": ["The gradients are for atoms at rest. Vzz is the tensor's principal value of largest size. A coupling is the size of eQVzz/h, for the isotope's tabulated quadrupole moment Q (Stone, IAEA, INDC(NDS)-0833, 2021). A site's number counts its element's sites in the structure's order.", "The gradient at Ni is less sure than the known error says. In our repeats of gradients over 0.3 × 10²¹ V/m² that passed our other checks, our DFT code's and VASP's sizes differed by over a quarter at 17 of 48 sites of Ni and 12 of 44 of Ir, against 4% of all others.", "The gradients are those of the magnetic state, whose order, uneven filling of the orbitals or slight distortion can give a site a gradient or an asymmetry that the structure's symmetry forbids. Where it makes a site's atoms differ, the largest is given. An NQR line leaves out the hyperfine field of that order, which would split it.", "Our tests had no ²H, and no ¹⁴N in a molecule. Where water or a CH₃, NH₃ or NH₄ group turns, a measured coupling is an average, and can be far smaller.", "The remaining notes are on the crystal's structure and ground state.", "Without a U, the gap in r²SCAN+rVV10 of a compound with moments on an open d shell can be several times too narrow.", "r²SCAN+rVV10 can choose the wrong magnetic order, or give one to a crystal that really has none."], "caution": "Some of these results are doubtful; see the notes after them.", "values": {"sites": {"N1": {"Vzz_1e21_V_per_m2": -7.91, "asymmetry": 0.03, "Vzz_axis": "at 68° to its shortest bond (to C)", "isotope": "14N", "quadrupole_coupling_size_MHz": 3.91, "highest_NQR_line_MHz": 2.96}, "N2": {"Vzz_1e21_V_per_m2": -6.38, "asymmetry": 0.44, "Vzz_axis": "at 68° to the line to its nearest atom, an H", "isotope": "14N", "quadrupole_coupling_size_MHz": 3.15, "highest_NQR_line_MHz": 2.71}, "N3": {"Vzz_1e21_V_per_m2": -9.48, "asymmetry": 0.26, "Vzz_axis": "at 58° to its shortest bond (to O)", "isotope": "14N", "quadrupole_coupling_size_MHz": 4.69, "highest_NQR_line_MHz": 3.82}, "H1": {"Vzz_1e21_V_per_m2": 2.53, "asymmetry": 0.06, "isotope": "2H", "quadrupole_coupling_size_MHz": 0.175, "highest_NQR_line_MHz": 0.134}, "H2": {"Vzz_1e21_V_per_m2": 2.69, "asymmetry": 0.06, "isotope": "2H", "quadrupole_coupling_size_MHz": 0.186, "highest_NQR_line_MHz": 0.142}, "H3": {"Vzz_1e21_V_per_m2": 3.23, "asymmetry": 0.12, "isotope": "2H", "quadrupole_coupling_size_MHz": 0.223, "highest_NQR_line_MHz": 0.174}, "H4": {"Vzz_1e21_V_per_m2": 2.68, "asymmetry": 0.06, "isotope": "2H", "quadrupole_coupling_size_MHz": 0.186, "highest_NQR_line_MHz": 0.142}, "H5": {"Vzz_1e21_V_per_m2": 2.66, "asymmetry": 0.07, "isotope": "2H", "quadrupole_coupling_size_MHz": 0.184, "highest_NQR_line_MHz": 0.141}, "H6": {"Vzz_1e21_V_per_m2": 2.7, "asymmetry": 0.08, "isotope": "2H", "quadrupole_coupling_size_MHz": 0.186, "highest_NQR_line_MHz": 0.143}, "H7": {"Vzz_1e21_V_per_m2": 2.6, "asymmetry": 0.06, "isotope": "2H", "quadrupole_coupling_size_MHz": 0.18, "highest_NQR_line_MHz": 0.138}, "H8": {"Vzz_1e21_V_per_m2": 3.51, "asymmetry": 0.12, "isotope": "2H", "quadrupole_coupling_size_MHz": 0.242, "highest_NQR_line_MHz": 0.189}, "H9": {"Vzz_1e21_V_per_m2": 2.54, "asymmetry": 0.07, "isotope": "2H", "quadrupole_coupling_size_MHz": 0.175, "highest_NQR_line_MHz": 0.135}, "H10": {"Vzz_1e21_V_per_m2": 2.54, "asymmetry": 0.07, "isotope": "2H", "quadrupole_coupling_size_MHz": 0.175, "highest_NQR_line_MHz": 0.135}, "H11": {"Vzz_1e21_V_per_m2": 2.71, "asymmetry": 0.05, "isotope": "2H", "quadrupole_coupling_size_MHz": 0.187, "highest_NQR_line_MHz": 0.143}, "H12": {"Vzz_1e21_V_per_m2": 2.63, "asymmetry": 0.06, "isotope": "2H", "quadrupole_coupling_size_MHz": 0.182, "highest_NQR_line_MHz": 0.139}, "H13": {"Vzz_1e21_V_per_m2": 2.74, "asymmetry": 0.04, "isotope": "2H", "quadrupole_coupling_size_MHz": 0.19, "highest_NQR_line_MHz": 0.144}, "H14": {"Vzz_1e21_V_per_m2": 2.75, "asymmetry": 0.04, "isotope": "2H", "quadrupole_coupling_size_MHz": 0.19, "highest_NQR_line_MHz": 0.144}, "Ni": {"Vzz_1e21_V_per_m2": 11.2, "asymmetry": 0.6, "isotope": "61Ni", "quadrupole_coupling_size_MHz": 43.7, "highest_NQR_line_MHz": 23.1}, "C1": {"Vzz_1e21_V_per_m2": 2.62, "asymmetry": 0.22}, "C2": {"Vzz_1e21_V_per_m2": 3.58, "asymmetry": 0.24}, "C3": {"Vzz_1e21_V_per_m2": 2.7, "asymmetry": 0.16}, "C4": {"Vzz_1e21_V_per_m2": 4.04, "asymmetry": 0.38}, "C5": {"Vzz_1e21_V_per_m2": 2.56, "asymmetry": 0.18}, "C6": {"Vzz_1e21_V_per_m2": 2.45, "asymmetry": 0.24}, "O1": {"Vzz_1e21_V_per_m2": -18.6, "asymmetry": 0.83, "isotope": "17O", "quadrupole_coupling_size_MHz": 11.5, "highest_NQR_line_MHz": 3.13}, "O2": {"Vzz_1e21_V_per_m2": -21.0, "asymmetry": 0.5, "isotope": "17O", "quadrupole_coupling_size_MHz": 13.0, "highest_NQR_line_MHz": 3.73}, "O3": {"Vzz_1e21_V_per_m2": -20.6, "asymmetry": 0.56, "isotope": "17O", "quadrupole_coupling_size_MHz": 12.7, "highest_NQR_line_MHz": 3.62}}}, "structure": {"cell": {"a": 7.087, "b": 7.847, "c": 8.232, "alpha": 94.35, "beta": 113.47, "gamma": 99.64}, "sites": [["N", "2i", 0.1335, 0.2607, 0.2011], ["N", "2i", 0.1951, 0.1209, 0.8948], ["N", "2i", 0.2383, 0.8835, 0.1556], ["H", "2i", 0.0648, 0.4894, 0.2964], ["H", "2i", 0.0778, 0.3988, 0.9869], ["H", "2i", 0.1074, 0.1539, 0.774], ["H", "2i", 0.1538, 0.6575, 0.8765], ["H", "2i", 0.1742, 0.8577, 0.6659], ["H", "2i", 0.1641, 0.6424, 0.5763], ["H", "2i", 0.1417, 0.0343, 0.4406], ["H", "2i", 0.2874, 0.0418, 0.8775], ["H", "2i", 0.3106, 0.498, 0.1791], ["H", "2i", 0.3666, 0.1661, 0.6238], ["H", "2i", 0.3966, 0.3694, 0.9414], ["H", "2i", 0.4035, 0.3828, 0.4351], ["H", "2i", 0.4133, 0.1744, 0.3446], ["H", "2i", 0.4703, 0.2451, 0.117], ["Ni", "1a", 0, 0, 0], ["C", "2i", 0.0122, 0.6495, 0.7539], ["C", "2i", 0.0744, 0.7256, 0.6141], ["C", "2i", 0.2144, 0.3721, 0.0956], ["C", "2i", 0.2323, 0.1685, 0.4993], ["C", "2i", 0.31, 0.2499, 0.3711], ["C", "2i", 0.3355, 0.2815, 0.0146], ["O", "2i", 0.1049, 0.2699, 0.5441], ["O", "2i", 0.2284, 0.8027, 0.2773], ["O", "2i", 0.3937, 0.8847, 0.1191]], "relaxed_in": "r²SCAN+rVV10", "starting_structure": "a measured one from the Crystallography Open Database"}, "ground_state": {"method": "r²SCAN+rVV10", "program": "our DFT code", "energy_above_hull_meV_per_atom": 266, "magnetic_order": "ferromagnetic", "kind_of_order_is_decided_in_this_method": false}, "notes_on_the_results": {"notes": ["By Löwdin's projections, N1's p orbital along the axis of Vzz holds 1.61 electrons, and the two across it 1.16 each on average; N2's p orbital along the axis of Vzz holds 1.67 electrons, and the two across it 1.28 each on average; N3's p orbital along the axis of Vzz holds 1.37 electrons, and the two across it 0.98 each on average. These counts move charge from anions to cations, so they compare only between sites with like neighbours, and to about 0.03 electron. In our tests such counts followed large changes of a gradient, but not always those of about 10%.", "Where the asymmetry is near 1, Vzz's sign and axis say little.", "The remaining notes are on the crystal's structure and ground state.", "The magnetic order is undecided, since the lowest states are too close to rank with confidence. The spins lie 7.1 Å or more apart and hardly couple, so they would be paramagnetic at all but the lowest temperatures.", "The gap depends on the order: in r²SCAN+rVV10 and on the same k-points, another state, with opposed spins and no net moment, has a gap that is 0.12 eV wider."]}, "run_times": {"this_property": ["Our DFT code, r²SCAN+rVV10 single point with electric field gradients (53 atoms, 120 k-points, spin-polarised): 2.2 min on 16 vCPUs (Intel Xeon).", "Our DFT code, r²SCAN+rVV10 single point (53 atoms, 120 k-points, spin-polarised): 2.9 min on 16 vCPUs (AMD EPYC).", "Together these used 83 vCPU-minutes."]}}